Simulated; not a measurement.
{"formula": "CuAlSe2", "space_group": "I-42d", "property": "point defect", "of": {"defect": "interstitial Al"}, "method": {"name": "r²SCAN supercell at one k-point, searched from several starting structures in PBEsol, corrected for its size, and set against HSE06's band edges", "program": "VASP 6.6.1, with our DFT code for the band edges and the permittivity, and pydefect 0.10.1 for the correction", "known_error": "This sort of defect wasn't checked systematically, but donors' levels deeper than 0.1 eV were 0.4 eV from measured ones on average, and anion vacancies' 0.6 eV; formation energies were 0.5 eV off for Schottky and Frenkel pairs, nearly all in halides, and a like calculation of neutral oxygen vacancies was 0.8 eV off."}, "notes": ["Charges from +3 to −3 were calculated, in a supercell of 48 atoms whose images lie 10.4 Å apart. There, at one k-point, VASP relaxed 15 defect structures with PBEsol, and then, with r²SCAN, the best at each charge that the defect held. A relaxation stops, often at its first step in the second functional, once it is predicted to gain under 4 meV more in the first or 8 meV in the second, and that gain is counted. One that runs out of steps may have up to 50 meV left. The size correction (after Kumagai and Oba) uses a static permittivity of 8.8 to 9.0 by axis.", "The remaining notes are on the crystal's structure and ground state.", "r²SCAN puts Cu's and Ag's filled d levels too high, so such a compound's gap is typically 0.6 to 1.1 eV too narrow, and can close."], "caution": "Some of these results are doubtful; see the notes after them.", "structure": {"cell": {"a": 5.595, "c": 11.046}, "sites": [["Cu", "4a", 0, 0, 0], ["Al", "4b", 0, 0, 0.5], ["Se", "8d", 0.2526, 0.25, 0.125]], "relaxed_in": "r²SCAN", "starting_structure": "a measured one from the Crystallography Open Database"}, "values": {"host_band_gap_eV": 2.28, "stable_charges": [3, 2, 1, -1], "transition_levels": [{"charges": "+3/+2", "above_valence_band_eV": 0.39, "below_conduction_band_eV": 1.89}, {"charges": "+2/+1", "above_valence_band_eV": 0.67, "below_conduction_band_eV": 1.61}, {"charges": "+1/-1", "above_valence_band_eV": 1.91, "below_conduction_band_eV": 0.37}], "formation_energy_with_fermi_level_at_valence_band_top_eV": {"+3": 1.69, "+2": 2.09, "+1": 2.76, "0": 5.0, "-1": 6.57, "-2": 9.15}, "formation_energy_with_fermi_level_in_mid_gap_eV": 3.9, "growth_for_these_energies": {"favours_the_defect": "most", "chemical_potentials_from_elements_at_0_K_eV": {"Al": -1.03}, "in_equilibrium_with": ["elemental Cu", "solid CuAl₅Se₈ (structure by analogy)"]}, "opposite_growth": {"chemical_potentials_from_elements_at_0_K_eV": {"Al": -2.59}, "in_equilibrium_with": ["elemental Se", "solid Cu₂AlSe₃ from OQMD"], "adds_to_formation_energy_eV": 1.56}, "unpaired_electrons": {"+3": 0, "+2": 1, "+1": 0, "-1": 0}, "capture_of_a_carrier": {"charge_before": -1, "captures": "hole", "zero_phonon_line_eV": 1.57, "relaxation_energy_eV": 0.4, "mean_phonon_energy_meV": 23, "huang_rhys_factor": 17.7, "classical_barrier_to_nonradiative_capture_eV": 0.85, "emission_peak_if_radiative_eV": 1.17, "emission_width_at_300_K_eV": 0.35}}, "ground_state": {"method": "r²SCAN", "program": "our DFT code", "energy_above_hull_meV_per_atom": 0, "magnetic_order": "none"}, "notes_on_the_results": {"notes": ["Aligned by the mean electrostatic potential, HSE06's valence-band top lies 0.70 eV below r²SCAN's, and its conduction-band bottom 0.07 eV above r²SCAN's, whose gap is 1.51 eV with the supercell's settings. Unless it is said below, a deep level stays put while those edges move, so its depth changes by that edge's shift.", "The level (+1/−1) takes more than one electron at once (negative U), and there the charge 0 lies 0.34 eV higher.", "At a charge of +3, it has 4 Se at 2.43 to 2.46 Å and 3 Cu at 2.54 to 2.71 Å. At a charge of +2, with one unpaired electron, it has 2 Cu at 2.39 Å, 5 Se at 2.53 to 2.87 Å and 2 Al at 2.75 Å. At a charge of +1, it has 2 Cu at 2.41 Å, 4 Se at 2.51 to 2.87 Å and 2 Al at 2.59 to 2.63 Å. At a charge of −1, it has 2 Se at 2.40 to 2.51 Å, 2 Al at 2.63 to 2.77 Å and 2 Cu at 2.67 to 2.79 Å, and one Al atom has moved 1.6 Å away from it.", "At a charge of −1 the defect can capture a hole from the valence-band top, which frees 1.57 eV. The atoms then move, by 6.3 amu^½ Å in mass-weighted distance, and give 0.40 eV to phonons, so the emission peaks at 1.17 eV. Of that relaxation, 0.05 eV is the correction for the cell's size, mostly for the ions' polarisation beyond it. The motion and its forces are only those within the cell. By the forces that set off that motion, the phonons' mean energy is 23 meV, and so the Huang–Rhys factor is 18. That makes the band 0.22 eV wide at half its height in the cold, and 0.35 eV at 300 K. The two states' parabolas cross 0.85 eV up, which is the classical barrier to capture without light. Any error in HSE06's gap passes into these energies. This capture is at the level (0/−1), 1.57 eV above the valence-band top and 0.71 eV below the conduction-band bottom. That isn't among the levels above, since the state at a charge of 0 misses being stable by 0.34 eV where it comes nearest. In that state, with one unpaired electron and 42% of the atoms' spin on one Al and one Se, it has 2 Se at 2.43 to 2.53 Å, 2 Cu at 2.54 to 2.61 Å and 2 Al at 2.67 to 2.77 Å, and one Al atom has moved 1.5 Å away from it. Stiff modes rule the phonons' mean energy, so the Huang–Rhys factor is a lower bound. In our tests in GaN, this method's emission peaks were 0.15 to 0.9 eV too low.", "With the Fermi level at the valence-band top, the formation energy is 12.31 eV at a charge of −3. By these runs that charge is never stable, and in a larger cell the defect may not keep it.", "The size correction reaches 2.3 eV, so the energy at a charge of +3 is less sure. The level (+3/+2) lies inside r²SCAN's own valence band, and would leave the gap if it moved with that edge to HSE06's. The level (+2/+1) lies inside r²SCAN's own valence band, and would leave the gap if it moved with that edge to HSE06's. Each charge's spin was chosen in PBEsol, at a k-point that splits degenerate levels, so a higher one may be the true one. Only a few of its possible places were calculated, so a lower one may have been missed. Only the nearest neighbours are listed, so longer bonds may be left out."]}, "run_times": {"this_property": ["Our DFT code, r²SCAN single point (8 atoms, 75 k-points): 9 s on 4 vCPUs (Intel Xeon).", "Our DFT code, HSE06 single point with band energies (8 atoms, 75 k-points, bands at 1 k-point): 74 s on 16 vCPUs (Intel Xeon).", "Our DFT code, r²SCAN single point with band energies (8 atoms, 147 k-points, bands at 4 k-points): 14 s on 4 vCPUs (Intel Xeon).", "Our DFT code, r²SCAN DFPT Γ-point phonons, permittivity and Born charges with their ground state (8 atoms, 5×5×5 k-mesh, 6×6×6 k-mesh for the field's response in a reduced basis): 4.8 min on 16 vCPUs (Intel Xeon).", "pydefect, finite-size charge corrections, 20 runs: 2 to 3 s each on 4 vCPUs (AMD EPYC), summing to 51 s.", "Its runs, timed or not, include those on the perfect crystal, and any on an element, but not those behind its hull of competing phases."]}}